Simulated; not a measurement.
{"formula": "Ca2GaRhO6", "space_group": "P2_1/c", "property": "plasma frequency and Fermi velocity", "method": {"name": "r²SCAN", "program": "The DFT code and BoltzTraP2 26.3.1", "known_error": "In our tests on 28 metals, its plasma frequencies missed the measured ones by 13% in the median and were mostly too high, most of all in the magnets Fe and FeSn, at 1.7 and 2.6 times the measured."}, "notes": ["BoltzTraP2 interpolated the bands from 700 irreducible k-points. The sums over the Fermi surface are at 300 K, without spin–orbit coupling. The plasma frequency is Drude's, unscreened. All electrons are taken to have one mean free path λ, which isn't calculated. Correlations that make electrons heavier are left out.", "These are the figures of the magnetic order that is given, and can change much with that order.", "The remaining notes are on the crystal's structure and ground state.", "Without a U, r²SCAN can turn an insulating oxide or halide with moments into a metal.", "r²SCAN can give a metal moments that are too large, or that the real one lacks, and can choose the wrong order."], "caution": "The crystal's structure or ground state is in some doubt; see the notes after the results.", "structure": {"cell": {"a": 5.338, "b": 5.472, "c": 9.277, "beta": 125.03}, "sites": [["Ca", "4e", 0.2607, 0.0526, 0.749], ["Ga", "2a", 0, 0, 0], ["Rh", "2d", 0.5, 0, 0.5], ["O", "4e", 0.1625, 0.0233, 0.2495], ["O", "4e", 0.249, 0.7032, 0.0436], ["O", "4e", 0.3443, 0.2055, 0.0467]], "relaxed_in": "r²SCAN", "starting_structure": "a calculated one from the Alexandria database"}, "values": {"plasma_frequency_eV": 1.3, "rms_fermi_velocity_1e5_m_per_s": 1.47, "resistivity_times_mean_free_path_1e-16_ohm_m2": 45.2, "lowest_plasma_frequency_eV": 1.12, "highest_plasma_frequency_eV": 1.53, "resistivity_times_mean_free_path_along_best_axis_1e-16_ohm_m2": 34.3, "resistivity_times_mean_free_path_along_worst_axis_1e-16_ohm_m2": 59.5, "spin_polarisation_of_current_percent": -100}, "ground_state": {"method": "r²SCAN", "program": "dft", "energy_above_hull_meV_per_atom": 37, "magnetic_order": "ferromagnetic", "kind_of_order_is_decided_in_this_method": false}, "notes_on_the_results": {"notes": ["The plasma frequency is 1.53 eV along b, 1.23 normal to the bc plane and 1.12 along c, with a root mean square of 1.30.", "The resistivity times λ is 34.3 × 10⁻¹⁶ Ω m² along b, 48.8 at 6° from the normal to the bc plane and 59.5 at 6° from c, with a harmonic mean of 45.2.", "The mean plasma frequency is 0.00 eV for the majority spin and 1.30 eV for the minority spin, which add in squares. In these sums the two spins have 0.00 and 0.34 states per eV and atom. With one relaxation time, the current's spin polarisation is 100%, in favour of the minority spin.", "The remaining notes are on the crystal's structure and ground state.", "The magnetic order is undecided, since the lowest states are too close to rank with confidence.", "The ground state leaves out spin–orbit coupling, which is strong on Rh, and can change or remove the moments, and with them the order and any gap."]}, "run_times": {"this_property": ["r²SCAN single point with band energies, 6 runs (20 atoms, 392 k-points, spin-polarised): from 42 s (bands at 104 k-points) to 82 s (bands at 320 k-points) on 16 vCPUs (AMD EPYC), summing to 6.1 min.", "BoltzTraP2, band interpolation and Boltzmann transport, 3 runs (20 atoms, 8 bands): from 3 s (104 irreducible k-points) to 4 s (700 irreducible k-points) on 4 vCPUs (Intel Xeon), summing to 10 s.", "Together these used 99 vCPU-minutes."]}}